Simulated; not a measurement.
{"formula": "La3TiSb5", "space_group": "P6_3/mcm", "property": "phonon-limited electrical resistivity", "method": {"name": "An attempt at harmonic phonons and their coupling to the electrons by linear response in PBEsol, with spin–orbit coupling, and then at the Boltzmann equation, whose result our own script scales to the converged plasma energy", "program": "dft"}, "notes": ["The second relaxation and the linear response have no dispersion forces.", "The second relaxation has no spin–orbit coupling.", "It's in PBEsol since we don't run r²SCAN's linear response with spin–orbit coupling."], "caution": "Some of these results are doubtful; see the notes after them.", "structure": {"cell": {"a": 9.566, "c": 6.278}, "sites": [["La", "6g", 0.3819, 0, 0.25], ["Ti", "2b", 0, 0, 0], ["Sb", "4d", "1/3", "2/3", 0], ["Sb", "6g", 0.7518, 0, 0.25]], "relaxed_in": "r²SCAN+rVV10", "starting_structure": "a calculated one from the Materials Project"}, "values": {"resistivity_300K_microohm_cm": null}, "ground_state": {"method": "r²SCAN+rVV10", "program": "dft", "energy_above_hull_meV_per_atom": 0, "magnetic_order": "none"}, "notes_on_the_results": {"notes": ["No value is given. Its Fermi surface has features that are too fine for the mesh. No larger mesh was tried, by our limits on a calculation's memory and time.", "The run's numbers follow all the same. They may be far off.", "The DFT code relaxed the crystal again in PBEsol, where its volume is 3.6% smaller. Linear response gave its harmonic phonons and their coupling to the electrons, with spin–orbit coupling, on a mesh that stands for a supercell 12 Å wide. The electrons' smearing of 0.4 eV, with which the phonons were calculated, can hide a weak charge-density wave. For the sums over the Fermi surface, the phonons and their coupling were interpolated onto a much denser mesh.", "By the Boltzmann equation, phonons give a perfect crystal 44.7 μΩ cm at 300 K, as the inverse of its mean conductivity. It is 103 in the plane of a and b, and 20.9 along c.", "Carriers, in PBEsol: a plasma energy of 2.75 eV, 0.37 states per eV per atom at the Fermi level, and a root mean square speed of 0.46 × 10⁶ m/s. The plasma energy is a root mean square over directions. It is 1.60 in the plane of a and b, and 4.19 along c. The density of states is averaged over much less than 0.1 eV, and a mean over that range differs from it.", "Scattering: λ = 0.30, and λ_tr = 0.36 with each collision counted by how much it turns the current. Half of λ_tr comes from phonons under 13.3 meV. The lifetime, by Drude's formula, is 14.5 fs.", "In μΩ cm, the resistivity is 1207 λ_tr over the square of the plasma energy in eV, times 0.97 for how fully 300 K excites the phonons, and times 0.80 for the rest: the current favours the states that scatter least, and the bands change within kT of the Fermi level. With only the temperature and the phonons' excitation changed, as in Ziman's formula, it rises by 0.352% per K at 300 K, and falls to 8.17 μΩ cm at 77 K, where that formula errs high. Half of the resistivity at 77 K comes from phonons under 11.7 meV.", "The mean free path, weighted by the current, is 8.65 nm. A square wire 8 nm wide along c, the best of three directions at right angles, would have 29.0 μΩ cm, if its walls scatter every electron diffusely. Wires in other directions may differ: in our two tests on cubic metals, they gave up to 7% more in NiAl, and about twice as much in ReO₃.", "By Drude's formula, the resistivity is scaled from the plasma energy on the Fermi surface's mesh to the converged one. The mean free path isn't scaled, and its change with the mesh isn't given. With an eighth of the points on the mesh for the Fermi surface, the resistivity comes out 2% higher, and the wire's differs by 2%. The density of states on the mesh for the Fermi surface is 12% above the converged one, so λ is probably about as much too high. The figure that is given for the states at the Fermi level is the converged one, and not the mesh's. The phonons' own mesh wasn't refined."], "on_the_method": {"known_error": "In our tests on 16 heavy metals it gave 0.6 to 1.3 times the measured resistivities, and typically 0.85 times. Those runs had passed the checks that this one failed."}}, "run_times": {"this_property": ["PBEsol single point, 2 runs (18 atoms): 15 s (36 k-points) and 40 s (216 k-points) on 4 vCPUs (Intel Xeon).", "PBEsol relaxation (18 atoms, 96 k-points, 6 steps): 11 s on 16 vCPUs (AMD EPYC).", "PBEsol+SOC DFPT electron–phonon coupling with its ground state, Boltzmann resistivity and Eliashberg equations (18 atoms, 6×6×6 k-mesh, 2×2×2 q-mesh, 14×14×14 fine k- and q-mesh): 2.7 h on 60 vCPUs (Intel Xeon).", "Together these used 162 vCPU-hours."]}}